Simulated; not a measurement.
{"formula": "Ti3Rh2Au", "space_group": "P4/mmm", "property": "orbital make-up of the electronic states", "method": {"name": "r²SCAN, with Löwdin's projections of the states", "program": "our DFT code", "known_error": "In our tests on 61 crystals, our DFT code and VASP agreed within 0.05 eV on a centre and 1 point on a share nine times in ten, but another choice of orbitals often changes a share by 10 to 60% of itself, and typically moves a centre by 0.1 eV, or by 0.3 for an early metal's d and 0.7 for a metal's p."}, "notes": ["Our DFT code projects the states on free atoms' orbitals, made orthogonal by Löwdin's method, and our own script averages over energy, so counts and shares are approximate.", "A shell's centre is the mean energy of the middle 80% of its filled states, over all its element's atoms, and its marks are the means around their 10% and 90% points. Its count includes its share of the bonds, so a formally empty shell has one too.", "Energies are from the Fermi level, and states are counted down to −12 eV, or −17 for Ti 3d. A shell may have gaps between its marks, so its centre is a mean and needn't be a level. Weight in a distant band can pull a mark far out, and the centre too.", "Densities of states are of both spins, and are converged to about 5%, except beside narrow peaks and in dips. Those at the Fermi level are averaged over about 0.1 eV, so beside a steep edge they take in its tail.", "The rest of the states lies in shells that aren't named, such as most elements' outer s, or in no orbital, as between the atoms. Most metals' empty p shells aren't projected on, so their neighbours' counts and shares take in part of that weight.", "These states are calculated without spin–orbit coupling, which would split Au 5d.", "The remaining notes are on the crystal's structure and ground state.", "r²SCAN can give a metal moments that are too large, or that the real one lacks, and can choose the wrong order."], "values": {"filled_shells": {"Ti 3d": {"electrons_per_atom": 2.8, "centre_eV": -2.28, "lower_mark_eV": -5.1, "upper_mark_eV": -0.3}, "Rh 4d": {"electrons_per_atom": 8.3, "centre_eV": -3.48, "lower_mark_eV": -4.9, "upper_mark_eV": -1.9}, "Au 5d": {"electrons_per_atom": 9.6, "centre_eV": -5.33, "lower_mark_eV": -6.4, "upper_mark_eV": -3.6}}, "states_at_the_fermi_level_per_eV_per_atom": 0.77, "mean_states_per_eV_per_atom_in_ranges_from_the_fermi_level": {"−1.5 to 0 eV": 0.64, "−0.3 to 0 eV": 0.71, "0 to 0.3 eV": 0.9, "0 to 1.5 eV": 1.32}, "shares_at_the_fermi_level_percent": {"Ti 3d": 64, "Rh 4d": 19, "Au 5d": 2, "the rest": 15}, "states_at_the_fermi_level_per_eV_per_atom_of_its_element": {"Ti 3d": 0.98, "Rh 4d": 0.43, "Au 5d": 0.11}}, "structure": {"cell": {"a": 2.953, "c": 10.683}, "sites": [["Ti", "1a", 0, 0, 0], ["Ti", "2g", 0, 0, 0.3162], ["Rh", "2h", 0.5, 0.5, 0.149], ["Au", "1d", 0.5, 0.5, 0.5]], "relaxed_in": "r²SCAN", "starting_structure": "a calculated one from the Alexandria database"}, "ground_state": {"method": "r²SCAN", "program": "our DFT code", "energy_above_hull_meV_per_atom": 32, "magnetic_order": "ferromagnetic"}, "notes_on_the_results": {"notes": ["Within 1.5 eV of the Fermi level the density of states, per eV and atom and averaged over about 0.1 eV, is highest (1.68) at +0.90 eV. Within 1.5 eV of the Fermi level it is lowest (0.54) at the lower end of that range."]}, "run_times": {"this_property": ["Our DFT code, r²SCAN single point with density of states (6 atoms, 576 k-points, 2,904-point k-mesh for the density of states, spin-polarised): 32 s on 16 vCPUs (AMD EPYC)."]}}